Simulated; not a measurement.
{"title": "Selective deposition: binding and first reactions of B₂H₆ [diborane] on Ge(100)-(2×1), with one H on each dimer atom", "notation": "A star marks what is bound to the surface.", "series": [{"series": "Selective deposition: B₂H₆ [diborane] on each surface", "what_changes": "the surface"}, {"series": "Selective deposition: each precursor on Ge(100)-(2×1), with one H on each dimer atom", "what_changes": "the precursor"}], "method": {"slab": "The slab was cut from the bulk crystal, with 7 atomic layers and an H-capped back. The lowest 2 layers and their H are held. For this record DFT relaxed all but the 32 held atoms of the slab's 80 (Ge₅₆H₂₄), in a periodic cell of 11.31 by 11.31 Å at 90° (1.28 nm²) that is 30 Å high.", "dft": "Plane-wave PAW DFT, with a cutoff of 510 eV (around which the plane waves fade out), a 2×2 mesh of k-points shifted from Γ by 0.5 and 0.5 of a step, Gaussian smearing of 0.01 eV and a dipole correction. Each gas is one molecule in a box, at the same cutoff. Structures were converged on r²SCAN+rVV10's own forces, to 0.03 eV/Å unless a doubt says otherwise, by our optimiser, in which a learned potential only chooses the next point. Each energy is then a single point with a search for lower electronic states, magnetic ones included. The values in HSE06-D3(BJ), optB88-vdW, rev-vdW-DF2 and ωB97M-V are such single points on r²SCAN+rVV10's structures, and not those methods' own minima or saddles. ωB97M-V was run only where r²SCAN+rVV10 gives the slab a gap of over 1.2 eV in all the states concerned.", "search_for_poses": "Poses of the whole molecule were proposed by the learned potential PET-MAD-S 1.6.0 and another learned potential, from 240 starts and by brief heating. DFT relaxed 6 of the lowest. The bound state is the lowest that stayed whole, of those and of the reactions' own starts, and a lower one may exist.", "search_for_reactions": "The sorts of reaction were chosen by rule, from the molecule's groups and the face's sites. Each was searched with the potential PET-MAD (PET-MAD-S 1.6, learned from r²SCAN without spin), with D3(BJ) added, from many docked starts at a few sites of each kind and from the lowest poses, by climbing from half-made bonds and by driving them. A second search with a learned potential proposed further paths. DFT followed the likeliest paths of the likeliest sorts, going by their tops and by how firmly their products are held. A product is its own path's, and a lower one may lie at another site. A saddle has a negative curvature in DFT, and was followed down on both sides. No barrier was searched for between the gas, the bound state and a path's own start. A lower path, or another reaction altogether, may exist.", "warnings": "The optimiser's points go through the program's interface for dynamics, which can warn of a trajectory's energy whenever the search jumps to an unrelated structure. A real change of electronic state at a given structure shows against its single point, and is then listed as a doubt.", "states": "All of these are r²SCAN+rVV10's, unless a key names another method. An atom's number is its place in the cell, and a bonded neighbour is any atom within about 1.3 times the sum of the covalent radii, which at a saddle can be a mere contact. Energies count from the surface before the step, with any arriving gas far away. An imaginary wavenumber is from DFT's curvature along a direction that the optimiser's model gave, so its size is a lower limit. Bader's charges are left out where their basins were doubtful, and on a slab with covalent bonds between like atoms, where their signs can mislead. Löwdin's are on another scale, and are too positive by the electrons that their orbitals miss, as their mean shows. A slab's gap and edges are those of the whole thin slab at its k-points, surface states and underside included, so they aren't the material's own. Those points omit Γ, so they can overstate even the slab's gap, and serve only to compare states. Where a molecule has no bound empty level, its LUMO is a state of its box. The dipole is the whole cell's, and is positive where its positive end is on top. Lists of vibrations hold the other atoms still, and so can give a smaller imaginary one. Positions are those of the molecule and the atoms that hold it, with the vacuum along +z."}, "known_errors": ["This method's transition states missed our check against measurements: r²SCAN+rVV10 put 18 of 19, mostly of small molecules on silicon and metals, lower against the gas than experiments do, and was off by 0.38 eV on average (76% of their mean size, or 3.7 decades in a rate at 250 °C), and rev-vdW-DF2 by 0.30 eV (59%). A second check judged r²SCAN+rVV10's mean errors by pass marks that we fixed beforehand. Its measurements are mostly of small molecules, and its desorptions mostly of weakly bound ones, near 200 K. The 55 free-energy barriers to desorption from metals were 22% off, mostly too high, which passes, but is no better than guessing one value for all (rev-vdW-DF2 was 30% off, mostly too low, and misses). Without Au and Ag r²SCAN+rVV10's error is 32%, which would miss. The 31 on bare oxides and graphite were 18% off, which passes (rev-vdW-DF2 was 29% off, and misses). The 20 prefactors of desorption were 1.5 decades off, mostly too high, which only just passes, but is no better than guessing one value for all. The 16 free-energy barriers to a first reaction on metals were 26% off, mostly too low, which misses (rev-vdW-DF2 was 26% off, mostly too low, and misses). The 14 free-energy barriers to a layer's decomposition on metals were 51% off, mostly too high, which misses, and is no better than guessing one value for all (rev-vdW-DF2 was 50% off, and misses). The worst was four times too high, in a perfect layer that left its fragments no free site, and 3 more layers gave no value. The 10 chances that a precursor reacts at a collision were 4.2 decades off, too high in 8, which misses, and is no better than guessing one value for all (rev-vdW-DF2 was 4.0 decades off, too high in 8, and misses). About half of those references are our estimates from the dose that saturates a face, whereas the calculation is for its best site. The 12 chances that H₂ or CH₄ reacts at a collision with a metal were 1.6 decades off, too high in 12, which passes (rev-vdW-DF2 was 1.0 decades off, too high in 10, and passes). The 43 full layers' densities were 27% off, which misses. On metals the outcome was right for 42 of 43 molecules that react on heating, and 18 of 27 that leave whole, which misses. Another 5 of its slowest cases hadn't ended. No rate was checked for a precursor of Mo, Ru or Hf, on a native oxide, or for any precursor on a layer.", "In r²SCAN+rVV10, 39 bound states moved by 0.02 eV on average (1% of the binding), and by 0.2 eV at most. The tops of 34 fastest reactions moved by 0.11 eV (11% of the barrier): four were lower by 0.1 to 0.5 eV, and three were higher, the worst by 0.8 and 1.2 eV. Once a slower reaction's top fell by 0.5 eV, which made it the fastest. Both searches share their potentials and their rules for sites, so they can miss the same path.", "Outside the rates, energies are electronic ones, extrapolated to no smearing, with no zero-point, thermal or entropy terms and no spin–orbit coupling. They hold for this slab and coverage, and the slab's size wasn't varied for this case.", "The face is one ideal slab, without steps, defects or impurities other than any that its description names, and it carries one such molecule in each cell.", "These are calculated steps on ideal slabs, and no forecast of whether or where a film grows, even where the methods agree. A rule that we built on such steps called 22 of 50 published cases of selective deposition rightly (44%), where always saying “no selectivity” gets 25.", "Our H-terminated Ge(100) is taken to keep all its H, but a dimer's loss of H₂ costs only 1.3 eV on average in r²SCAN+rVV10. So a hot face has some bare dimers, whose reactions are left out, and can outweigh those that are given."], "binding": {"value": {"quantity": "adsorption energy, which is negative where it binds. With its sign turned it's the barrier to desorption, if none lies in the way of adsorption", "eV": {"r²SCAN+rVV10": -0.2, "HSE06-D3(BJ)": -0.28, "optB88-vdW": -0.27, "rev-vdW-DF2": -0.2, "ωB97M-V": -0.27}, "agreement": "The slab's 5 methods with dispersion agree on the sign, and span 0.08 eV, or 40% of r²SCAN+rVV10's value."}, "relaxed_poses_above_the_lowest_in_r²SCAN+rVV10_eV": "0.00, 0.00, 0.01, 0.01, 0.01, 0.05. These are the relaxations' own energies, before any search for a lower magnetic state.", "held_by": "no bond or hydrogen bond, going by distances", "shortest_distances_Å": {"its B to the face's H": 2.88}, "states": {"the surface alone": {"bonded_neighbours_Å": {"H73": "Ge49 1.54", "H78": "Ge54 1.54"}, "loewdin_charges_e": {"H73": -0.02, "H78": -0.02, "mean of all atoms": 0.03}, "gap_eV": {"r²SCAN+rVV10": 1.39, "HSE06-D3(BJ)": 1.79}, "band_edges_from_the_vacuum_eV": {"r²SCAN+rVV10": {"highest_filled": -4.93, "lowest_empty": -3.54}, "HSE06-D3(BJ)": {"highest_filled": -5.11, "lowest_empty": -3.32}}, "dipole_e_Å": -0.01}, "the free molecule": {"bonded_neighbours_Å": {"B81": "H84 1.19, H82 1.19, H87 1.31, H83 1.31, B85 1.75"}, "loewdin_charges_e": {"B81": -0.15, "mean of all atoms": 0.05}, "homo_lumo_gap_eV": {"r²SCAN+rVV10": 6.54, "HSE06-D3(BJ)": 7.48}}, "the bound molecule": {"bonded_neighbours_Å": {"H73": "Ge49 1.54", "H78": "Ge54 1.54", "B81": "H82 1.19, H84 1.19, H87 1.31, H83 1.32, B85 1.75"}, "loewdin_charges_e": {"H73": -0.03, "H78": -0.03, "B81": -0.18, "mean of all atoms": 0.03}, "gap_eV": {"r²SCAN+rVV10": 1.39, "HSE06-D3(BJ)": 1.79}, "dipole_e_Å": -0.02}}, "vibrations": {"method": "r²SCAN+rVV10, harmonic, with imaginary wavenumbers written as negative", "moving_atoms": "H6B2", "zero_point_energy_less_the_reactants_eV": 0.02, "wavenumbers_per_cm": [2698, 2679, 2603, 2584, 2172, 2022, 1870, 1689, 1185, 1172, 982, 979, 935, 906, 890, 858, 816, 339, 153, 132, 79, 49, 42, 38]}, "positions_Å": "Ge49 6.20 5.11 15.26; Ge54 2.28 9.03 15.26; H73 5.85 5.48 16.71; H78 2.65 8.68 16.71; B81 3.18 6.00 17.64; H82 3.97 6.81 17.99; H83 3.43 4.86 18.25; H84 2.97 5.78 16.49; B85 2.29 5.09 18.85; H86 1.50 4.28 18.49; H87 2.03 6.23 18.24; H88 2.49 5.31 20.00"}, "reactions": [{"sort": "exchange of its H with the face's Ge–H", "equation": "Ge–H* + B₂H₆ → Ge–B₂H₅* + H₂", "reacting_bonds": {"where_the_path's_search_began": "at a GeH bonded to three Ge, with that group's own hydrogen", "bonds_to_form": ["H74–H82", "B81–Ge50"], "bonds_to_break": ["Ge50–H74", "B81–H82"], "bonds_free_to_break_or_stay": ["B81–H83"]}, "outcome": "Three saddles were found on the path.", "doubts": ["Some of these results are doubtful; see the notes after them."], "clusters": "A value “on a cluster” is the slab's in ωB97M-V, plus the named method's less ωB97M-V's on H16B2Ge4, which is cut from each structure around the reacting atoms, with H on its 8 cut bonds. A gas is its own cluster. Those runs are the DFT code's, all-electron and scalar-relativistic, with the functionals in x2c-TZVPPall with added diffuse functions, and with no counterpoise correction. CCSD(T) is on restricted Hartree–Fock orbitals, with a frozen core and frozen natural orbitals, in x2c-TZVPPall, and MP2 adds the step to x2c-QZVPPall with diffuse functions, without extrapolating. Whatever the cluster leaves out, such as most of a molecule's binding by dispersion, stays the hybrid's. As a test of the cut, the change from r²SCAN+rVV10 to ωB97M-V in the barrier differs by 0.00 eV between cluster and slab, or 0% of that value.", "values": [{"quantity": "barrier, from the bound molecule to the highest saddle", "eV": {"r²SCAN+rVV10": 1.27, "HSE06-D3(BJ)": 1.27, "optB88-vdW": 1.32, "rev-vdW-DF2": 1.26, "ωB97M-V": 1.48}, "agreement": "The slab's 5 methods with dispersion span 0.22 eV, or 17% of r²SCAN+rVV10's value."}, {"quantity": "energy of the highest saddle, from the reactants apart", "eV": {"r²SCAN+rVV10": 1.07, "CCSD(T) on a cluster": 1.24, "HSE06-D3(BJ)": 0.99, "optB88-vdW": 1.05, "rev-vdW-DF2": 1.06, "ωB97M-V": 1.21}, "agreement": "The slab's 5 methods with dispersion agree on the sign, and span 0.22 eV, or 21% of r²SCAN+rVV10's value."}, {"quantity": "reaction energy with all the products on the surface, from the reactants apart", "eV": {"r²SCAN+rVV10": -0.11, "CCSD(T) on a cluster": -0.17, "HSE06-D3(BJ)": -0.19, "optB88-vdW": -0.22, "rev-vdW-DF2": -0.15, "ωB97M-V": -0.11}, "agreement": "The slab's 5 methods with dispersion agree on the sign, and span 0.11 eV, or 100% of r²SCAN+rVV10's value."}, {"quantity": "reaction energy with the by-product in the gas, from the reactants apart", "eV": {"r²SCAN+rVV10": -0.06, "CCSD(T) on a cluster": -0.11, "HSE06-D3(BJ)": -0.12, "optB88-vdW": -0.15, "rev-vdW-DF2": -0.1, "ωB97M-V": -0.04}, "agreement": "The slab's 5 methods with dispersion agree on the sign, and span 0.11 eV, about a value near zero."}, {"quantity": "desorption energy of the by-product, which includes the surface's relaxation afterwards, with no barrier searched for", "eV": {"r²SCAN+rVV10": 0.04, "CCSD(T) on a cluster": 0.06, "HSE06-D3(BJ)": 0.07, "optB88-vdW": 0.07, "rev-vdW-DF2": 0.05, "ωB97M-V": 0.07}, "agreement": "The slab's 5 methods with dispersion agree on the sign, and span 0.03 eV, about a value near zero."}], "notes": ["Where two minima follow each other on the path, the saddle between them wasn't located. They can differ in conformation or in bonding."], "states": [{"state": "the path's start", "is": "a minimum", "energy_eV": -0.15, "lengths_Å": {"H74–H82": 2.69, "B81–Ge50": 4.1, "Ge50–H74": 1.54, "B81–H82": 1.19, "B81–H83": 1.32}, "bonded_neighbours_Å": {"Ge50": "H74 1.54, Ge47 2.44, Ge42 2.45, Ge53 2.50", "H74": "Ge50 1.54", "B81": "H82 1.19, H84 1.19, H83 1.32, H87 1.32, B85 1.75", "H82": "B81 1.19", "H83": "B85 1.31, B81 1.32"}, "loewdin_charges_e": {"Ge50": 0.1, "H74": -0.03, "B81": -0.17, "H82": 0.07, "H83": 0.2, "mean of all atoms": 0.03}, "gap_eV": {"r²SCAN+rVV10": 1.39, "HSE06-D3(BJ)": 1.79}, "dipole_e_Å": 0.02}, {"state": "saddle 1", "is": "a saddle", "energy_eV": 0.82, "lengths_Å": {"H74–H82": 1.83, "B81–Ge50": 2.79, "Ge50–H74": 1.64, "B81–H82": 1.2, "B81–H83": 1.9}, "angles_deg": {"Ge50–H74–H82": 142, "B81–H82–H74": 52, "H74–Ge50–B81": 24, "H82–B81–Ge50": 103, "H83–B81–Ge50": 73}, "imaginary_wavenumber_per_cm": 506, "bonded_neighbours_Å": {"Ge50": "H74 1.64, Ge42 2.44, Ge47 2.45, Ge53 2.49", "H74": "B81 1.45, Ge50 1.64", "B81": "H84 1.19, H82 1.20, H87 1.34, H74 1.45, B85 1.94", "H82": "B81 1.20", "H83": "B85 1.21"}, "loewdin_charges_e": {"Ge50": 0.23, "H74": 0.04, "B81": -0.16, "H82": 0.07, "H83": 0.08, "mean of all atoms": 0.03}, "gap_eV": {"r²SCAN+rVV10": 1.4, "HSE06-D3(BJ)": 1.8}, "dipole_e_Å": -0.33}, {"state": "intermediate 1", "is": "a minimum", "energy_eV": -0.15, "lengths_Å": {"H74–H82": 2.78, "B81–Ge50": 4.07, "Ge50–H74": 1.54, "B81–H82": 1.19, "B81–H83": 2.55}, "other_bonds_since_the_reactants": "B81–H88 formed"}, {"state": "intermediate 2", "is": "a minimum", "energy_eV": 0.52, "lengths_Å": {"H74–H82": 1.84, "B81–Ge50": 2.45, "Ge50–H74": 1.72, "B81–H82": 1.2, "B81–H83": 2.61}, "other_bonds_since_the_reactants": "H74–B81 formed, and B81–B85 parted"}, {"state": "saddle 2", "is": "a saddle", "energy_eV": 1.07, "lengths_Å": {"H74–H82": 0.88, "B81–Ge50": 2.1, "Ge50–H74": 2.38, "B81–H82": 1.35, "B81–H83": 2.36}, "angles_deg": {"Ge50–H74–H82": 131, "B81–H82–H74": 69, "H74–Ge50–B81": 34, "H82–B81–Ge50": 121, "H83–B81–Ge50": 102}, "imaginary_wavenumber_per_cm": 99, "bonded_neighbours_Å": {"Ge50": "B81 2.10, Ge47 2.45, Ge42 2.46, Ge53 2.49", "H74": "H82 0.88, B81 1.33", "B81": "H84 1.19, H87 1.26, H74 1.33, H82 1.35, B85 2.10, Ge50 2.10", "H82": "H74 0.88, B81 1.35", "H83": "B85 1.20"}, "loewdin_charges_e": {"Ge50": 0.15, "H74": 0.25, "B81": -0.4, "H82": 0.27, "H83": 0.04, "mean of all atoms": 0.03}, "gap_eV": {"r²SCAN+rVV10": 1.38, "HSE06-D3(BJ)": 1.78}, "dipole_e_Å": -0.02}, {"state": "intermediate 3", "is": "a minimum", "energy_eV": 1.01, "lengths_Å": {"H74–H82": 0.89, "B81–Ge50": 2.11, "Ge50–H74": 2.36, "B81–H82": 1.33, "B81–H83": 2.65}, "other_bonds_since_the_reactants": "H74–B81 formed, and B81–B85 parted"}, {"state": "intermediate 4", "is": "a minimum", "energy_eV": 0.93, "lengths_Å": {"H74–H82": 0.96, "B81–Ge50": 2.13, "Ge50–H74": 2.21, "B81–H82": 1.31, "B81–H83": 2.46}, "other_bonds_since_the_reactants": "H74–B81 formed"}, {"state": "saddle 3", "is": "a saddle", "energy_eV": 1.01, "lengths_Å": {"H74–H82": 0.82, "B81–Ge50": 2.09, "Ge50–H74": 2.39, "B81–H82": 1.52, "B81–H83": 1.97}, "angles_deg": {"Ge50–H74–H82": 135, "B81–H82–H74": 71, "H74–Ge50–B81": 38, "H82–B81–Ge50": 112, "H83–B81–Ge50": 92}, "imaginary_wavenumber_per_cm": 486, "bonded_neighbours_Å": {"Ge50": "B81 2.09, Ge47 2.45, Ge42 2.45, Ge53 2.50", "H74": "H82 0.82, B81 1.47", "B81": "H84 1.19, H87 1.29, H74 1.47, H82 1.52, B85 1.97, Ge50 2.09", "H82": "H74 0.82, B81 1.52", "H83": "B85 1.21"}, "loewdin_charges_e": {"Ge50": 0.15, "H74": 0.2, "B81": -0.27, "H82": 0.22, "H83": 0.09, "mean of all atoms": 0.03}, "gap_eV": {"r²SCAN+rVV10": 1.38, "HSE06-D3(BJ)": 1.78}, "dipole_e_Å": 0.15}, {"state": "the path's end", "is": "a minimum", "energy_eV": -0.11, "lengths_Å": {"H74–H82": 0.74, "B81–Ge50": 2.06, "Ge50–H74": 3.85, "B81–H82": 3.39, "B81–H83": 1.32}, "bonded_neighbours_Å": {"Ge50": "B81 2.06, Ge47 2.45, Ge42 2.46, Ge53 2.50", "H74": "H82 0.74", "B81": "H84 1.19, H87 1.31, H83 1.32, B85 1.76, Ge50 2.06", "H82": "H74 0.74", "H83": "B81 1.32, B85 1.32"}, "loewdin_charges_e": {"Ge50": 0.13, "H74": 0.02, "B81": -0.24, "H82": 0.05, "H83": 0.22, "mean of all atoms": 0.03}, "gap_eV": {"r²SCAN+rVV10": 1.38, "HSE06-D3(BJ)": 1.78}, "dipole_e_Å": 0.07}, {"state": "the surface after the step", "is": "a minimum", "lengths_Å": {"B81–Ge50": 2.06, "B81–H83": 1.31}, "bonded_neighbours_Å": {"Ge50": "B81 2.06, Ge47 2.45, Ge42 2.46, Ge53 2.50", "B81": "H84 1.19, H87 1.31, H83 1.31, B85 1.76, Ge50 2.06", "H83": "B81 1.31, B85 1.32"}, "loewdin_charges_e": {"Ge50": 0.13, "B81": -0.24, "H83": 0.21, "mean of all atoms": 0.03}, "gap_eV": {"r²SCAN+rVV10": 1.38, "HSE06-D3(BJ)": 1.78}, "band_edges_from_the_vacuum_eV": {"r²SCAN+rVV10": {"highest_filled": -4.84, "lowest_empty": -3.46}, "HSE06-D3(BJ)": {"highest_filled": -5.01, "lowest_empty": -3.23}}, "dipole_e_Å": 0.06}, {"state": "the leaving gas", "is": "a molecule of H₂", "lengths_Å": {"H74–H82": 0.74}, "bonded_neighbours_Å": {"H74": "H82 0.74", "H82": "H74 0.74"}, "loewdin_charges_e": {"H74": 0.04, "H82": 0.04, "mean of all atoms": 0.04}, "homo_lumo_gap_eV": {"r²SCAN+rVV10": 10.91, "HSE06-D3(BJ)": 11.49}}], "vibrations_at_its_top": {"method": "r²SCAN+rVV10, harmonic, with imaginary wavenumbers written as negative", "moving_atoms": "H7B2", "zero_point_energy_less_the_reactants_eV": -0.02, "wavenumbers_per_cm": [2757, 2654, 2606, 2547, 2470, 2127, 1992, 1765, 1175, 1152, 1146, 1097, 1040, 971, 833, 762, 668, 544, 460, 438, 359, 261, 208, 115, 95, 29, -106]}, "positions_Å": {"saddle 2": "Ge42 7.16 6.99 14.02; Ge47 9.98 9.81 14.00; Ge50 9.05 7.92 15.27; Ge53 10.81 6.16 15.21; H74 9.88 8.17 17.48; B81 8.57 8.30 17.28; H82 9.48 8.09 18.26; H83 6.47 9.36 17.10; H84 7.91 7.42 17.71; B85 7.27 9.84 17.86; H86 7.59 10.97 17.58; H87 8.52 9.55 17.40; H88 7.17 9.60 19.02", "the surface after the step": "Ge42 7.17 6.99 14.00; Ge47 9.97 9.80 13.99; Ge50 9.00 7.98 15.30; Ge53 10.76 6.20 15.27; B81 8.38 8.57 17.17; H83 7.35 9.38 17.03; H84 8.13 7.78 18.02; B85 8.16 10.28 17.54; H86 8.42 11.08 16.69; H87 9.20 9.47 17.65; H88 7.78 10.60 18.62"}, "notes_on_the_results": {"doubts": ["Intermediate 2 lies 0.67 eV above intermediate 1. No path up to it was converged, so a higher saddle may lie there.", "By intermediate 2, H74–B81 formed, and B81–B85 parted too. The energies include that.", "At saddle 2 none of the step's own bonds is clearly forming or breaking: each is either well beyond a bond's length or little changed by the unstable mode, in which H83 moves most. So it's either a very loose saddle or that of another motion on the way, such as a group's turning. Values that rest on it are this path's, and a better path may lie lower."]}}, {"sort": "scission of its B–H bond", "equation": "B₂H₆ → B₂H₅* + H*", "outcome": "All the structures that it had calculated, on any proposed path, were then linked to their near neighbours. The top that is given is the highest structure on the lowest such chain from the whole molecule to a product of this sort, perhaps at another site. That product is the one given on the surface. Any doubts or notes on a saddle or a path are the first search's.", "doubts": ["Its top is the highest structure on the lowest way through all that DFT's search calculated, and may be no true saddle.", "Some of these results are doubtful; see the notes after them."], "values": [{"quantity": "barrier, from the bound molecule to the approximate top", "eV": {"r²SCAN+rVV10": 1.72, "HSE06-D3(BJ)": 1.77, "optB88-vdW": 1.63, "rev-vdW-DF2": 1.61}, "agreement": "The slab's 4 methods with dispersion span 0.16 eV, or 9% of r²SCAN+rVV10's value."}, {"quantity": "energy of the approximate top, from the reactants apart", "eV": {"r²SCAN+rVV10": 1.52, "HSE06-D3(BJ)": 1.49, "optB88-vdW": 1.36, "rev-vdW-DF2": 1.41}, "agreement": "The slab's 4 methods with dispersion agree on the sign, and span 0.16 eV, or 11% of r²SCAN+rVV10's value."}, {"quantity": "reaction energy with all the products on the surface, from the reactants apart", "eV": {"r²SCAN+rVV10": 0.12, "HSE06-D3(BJ)": 0.04, "optB88-vdW": 0.1, "rev-vdW-DF2": 0.17}, "agreement": "The slab's 4 methods with dispersion agree on the sign, and span 0.13 eV, or 108% of r²SCAN+rVV10's value."}], "states": [{"state": "the approximate top", "lengths_Å": {"B81–Ge49": 2.43, "H82–Ge52": 2.24, "B81–H82": 1.19, "Ge49–Ge52": 3.04}, "bonded_neighbours_Å": {"Ge49": "H73 1.54, B81 2.43, Ge42 2.45, Ge41 2.47, Ge52 3.04", "Ge52": "H76 1.54, B81 2.43, Ge45 2.45, Ge44 2.47, Ge49 3.04", "B81": "H82 1.19, H84 1.19, H83 1.26, B85 2.02, Ge49 2.43, Ge52 2.43", "H82": "B81 1.19"}, "loewdin_charges_e": {"Ge49": 0.24, "Ge52": 0.24, "B81": -0.31, "H82": 0.1, "mean of all atoms": 0.03}, "gap_eV": {"r²SCAN+rVV10": 1.3, "HSE06-D3(BJ)": 1.72}, "dipole_e_Å": -0.58}, {"state": "the products together on the surface", "bonded_neighbours_Å": {"Ge49": "H73 1.55, B81 2.07, Ge42 2.44, Ge41 2.45", "Ge52": "H82 1.53, H76 1.54, Ge44 2.43, Ge45 2.43", "B81": "H84 1.19, H87 1.31, H83 1.31, B85 1.75, Ge49 2.07", "H82": "Ge52 1.53"}, "loewdin_charges_e": {"Ge49": 0.18, "Ge52": 0.17, "B81": -0.25, "H82": -0.05, "mean of all atoms": 0.03}, "gap_eV": {"r²SCAN+rVV10": 1.49, "HSE06-D3(BJ)": 1.89}, "dipole_e_Å": 0.06}], "notes_on_the_results": {"doubts": ["By the path's end, Ge44–Ge52 and Ge45–Ge53 parted too."]}}], "rates": {"about": "Rates are by transition-state theory, from each named method's energies on r²SCAN+rVV10's structures, with a value for each temperature. The spread is the range of the methods' logarithms. rev-vdW-DF2 and optB88-vdW are close kin, so their agreement shows little. Gases are ideal, with their translation, rigid rotation, symmetry number and spin. Calculated vibrations are r²SCAN+rVV10's harmonic ones, of the whole molecule and of the surface's light atoms that it engages. A small imaginary one counts as real, and any under 50 cm⁻¹ is raised to that. Every site is taken to cover 0.2 nm², to match the calculated one, to ignore its neighbours and to trap each molecule that strikes it while it's empty. Desorption follows from that by detailed balance. “At once” marks a constant over kT/h, about 10¹³ s⁻¹, where this theory fails and no spread is given. A reaction's rate is how fast an unreacted site is converted for good, if that were its only reaction. A product can fall back until its by-product leaves, or until a further step uses it up, which is assumed to take a second. Only the time that a site spends unreacted is counted, so a rate can exceed that step's. The rate includes the wait for a molecule, so it can't exceed the collisions, and methods that all reach that limit may still differ on the barrier. Tunnelling, other conformers and a weakly bound molecule's free gliding are left out, so the spread isn't the whole error. These are single steps on an ideal face, and not rates of growth.", "celsius": [150, 250, 350, 450], "gas_pressure_Pa": 10, "log10_collisions_with_a_site_per_second": [4.7, 4.6, 4.6, 4.6], "the_whole_molecule": {"vibrations": "calculated", "entropy_of_adsorption_J_per_mol_K_at_250_C_and_1_bar": -114, "desorption": {"log10_rate_constant_per_second": {"r²SCAN+rVV10": ["at once", "at once", "at once", "at once"], "rev-vdW-DF2": ["at once", "at once", "at once", "at once"], "optB88-vdW": [12.4, 12.8, 13.0, 13.2], "HSE06-D3(BJ)": [12.3, 12.7, 13.0, 13.1], "ωB97M-V": [12.4, 12.8, 13.0, 13.2]}}, "log10_share_of_sites_taken_if_it_did_not_react": {"r²SCAN+rVV10": [-8.5, -8.8, -9.0, -9.1], "rev-vdW-DF2": [-8.6, -8.9, -9.0, -9.1], "optB88-vdW": [-7.7, -8.1, -8.4, -8.6], "HSE06-D3(BJ)": [-7.6, -8.1, -8.4, -8.6], "ωB97M-V": [-7.7, -8.1, -8.4, -8.6], "spread": [1.0, 0.8, 0.6, 0.5]}}, "reactions": [{"equation": "Ge–H* + B₂H₆ → Ge–B₂H₅* + H₂", "vibrations": "calculated", "over_its_transition_state_from_the_bound_molecule": {"log10_prefactor_per_second_at_250_C": 11.7, "arrhenius_activation_energy_eV_at_250_C": {"r²SCAN+rVV10": 1.24, "rev-vdW-DF2": 1.22, "optB88-vdW": 1.29, "HSE06-D3(BJ)": 1.24, "ωB97M-V": 1.44}, "log10_rate_constant_per_second": {"r²SCAN+rVV10": [-3.0, -0.2, 1.7, 3.1], "rev-vdW-DF2": [-2.8, -0.1, 1.8, 3.2], "optB88-vdW": [-3.6, -0.7, 1.3, 2.8], "HSE06-D3(BJ)": [-3.0, -0.2, 1.7, 3.1], "ωB97M-V": [-5.5, -2.2, 0.1, 1.7], "spread": [2.7, 2.1, 1.7, 1.5]}}, "log10_reverse_rate_constant_per_second": {"r²SCAN+rVV10": [-4.3, -1.6, 0.3, 1.6], "rev-vdW-DF2": [-4.6, -1.8, 0.0, 1.4], "optB88-vdW": [-5.3, -2.4, -0.4, 1.0], "HSE06-D3(BJ)": [-4.2, -1.5, 0.3, 1.6], "ωB97M-V": [-5.9, -2.8, -0.8, 0.7], "spread": [1.7, 1.3, 1.1, 0.9]}, "desorption_of_its_by_product": {"log10_prefactor_per_second_at_250_C": 12.0, "log10_rate_constant_per_second": {"r²SCAN+rVV10": [12.5, 12.4, 12.3, 12.3], "rev-vdW-DF2": [12.5, 12.4, 12.3, 12.2], "optB88-vdW": [12.2, 12.2, 12.2, 12.1], "HSE06-D3(BJ)": [12.2, 12.2, 12.1, 12.1], "ωB97M-V": [12.2, 12.2, 12.2, 12.1], "spread": [0.3, 0.2, 0.2, 0.2]}}, "log10_chance_that_a_colliding_molecule_reacts_before_it_leaves": {"r²SCAN+rVV10": [-16.3, -13.7, -11.9, -10.6], "rev-vdW-DF2": [-16.1, -13.6, -11.8, -10.5], "optB88-vdW": [-16.0, -13.4, -11.7, -10.4], "HSE06-D3(BJ)": [-15.3, -12.9, -11.2, -10.0], "ωB97M-V": [-17.8, -15.0, -13.0, -11.5], "spread": [2.5, 2.1, 1.8, 1.5]}, "log10_rate_per_site_per_second_if_it_were_the_only_reaction": {"r²SCAN+rVV10": [-11.6, -9.0, -7.3, -6.0], "rev-vdW-DF2": [-11.4, -8.9, -7.2, -5.9], "optB88-vdW": [-11.3, -8.8, -7.1, -5.8], "HSE06-D3(BJ)": [-10.6, -8.2, -6.6, -5.4], "ωB97M-V": [-13.1, -10.3, -8.3, -6.9], "spread": [2.5, 2.1, 1.7, 1.5]}}, {"equation": "B₂H₆ → B₂H₅* + H*", "note": "An approximate top stands in for its transition state, so its rate is rough. By r²SCAN+rVV10 at 250 °C its product mostly falls back, so its rate rests on the assumed further step, and would be higher if that is quicker.", "vibrations": "calculated", "over_its_transition_state_from_the_bound_molecule": {"log10_prefactor_per_second_at_250_C": 12.6, "log10_rate_constant_per_second": {"r²SCAN+rVV10": [-7.2, -3.4, -0.9, 1.0], "rev-vdW-DF2": [-5.9, -2.3, 0.1, 1.8], "optB88-vdW": [-6.1, -2.6, -0.1, 1.6], "HSE06-D3(BJ)": [-7.8, -3.9, -1.2, 0.7], "spread": [1.9, 1.6, 1.3, 1.1]}}, "log10_rate_per_site_per_second_if_it_were_the_only_reaction": {"r²SCAN+rVV10": [-15.8, -13.1, -12.8, -12.6], "rev-vdW-DF2": [-14.6, -13.5, -13.2, -12.9], "optB88-vdW": [-13.9, -12.8, -12.6, -12.4], "HSE06-D3(BJ)": [-15.4, -12.5, -12.1, -12.0], "spread": [1.9, 1.0, 1.1, 0.9]}}]}, "run_times": ["placing of the adsorbate's starts, by geometry alone: 3 s on 4 vCPUs (AMD EPYC).", "relaxations with a learned potential, and not DFT, 2 runs (88 atoms): 2 to 29 s each on one shared H100.", "anneals by molecular dynamics, and relaxations with a learned potential, and not DFT, 4 runs (86 to 88 atoms): 10 to 53 s each on one shared H100.", "search for poses with the learned potential PET-MAD-S 1.6.0 and D3 (88 atoms): 1,104 s on 16 vCPUs (AMD EPYC).", "r²SCAN+rVV10 relaxation, with the learned potential PET-MAD choosing the steps, 15 runs (80 to 88 atoms): 54 to 269 s each on 16 vCPUs (AMD EPYC, Intel Xeon).", "r²SCAN+rVV10 single point, with a search for lower electronic states, 29 runs (80 to 88 atoms): 108 to 769 s each on 16 vCPUs (AMD EPYC, Intel Xeon).", "r²SCAN+rVV10 relaxation of a molecule in the DFT code, with the learned potential PET-MAD choosing the steps, 2 runs (2 to 8 atoms): 23 to 123 s each on 8 vCPUs (AMD EPYC, Intel Xeon).", "r²SCAN+rVV10 single point of a molecule in the DFT code, with a search for lower electronic states, 2 runs (2 to 8 atoms): 22 to 43 s each on 8 vCPUs (AMD EPYC, Intel Xeon).", "search for the step's paths with the learned potential PET-MAD and D3(BJ), 2 runs (88 atoms): 4,703 to 4,828 s each on 16 vCPUs (AMD EPYC).", "first guesses at the step's saddles with the learned potential PET-MAD and D3(BJ), 2 runs (88 atoms): 157 to 291 s each on 16 vCPUs (AMD EPYC, Intel Xeon).", "searches for saddles and their ends with a learned potential, and not DFT, 6 runs (88 atoms): 12 to 531 s each on one shared H100.", "turning groups about their bonds, with no energies, 2 runs: 3 s each on 4 vCPUs (AMD EPYC, Intel Xeon).", "checks of the proposed structures with the learned potential PET-MAD and D3(BJ), 2 runs (88 atoms): 59 to 80 s each on 8 vCPUs (AMD EPYC).", "r²SCAN+rVV10 search for saddles and their ends in the DFT code, with the learned potential PET-MAD choosing the steps, 3 runs (88 atoms): 1,408 to 5,118 s each on 32 vCPUs (AMD EPYC, Intel Xeon).", "r²SCAN+rVV10 search for saddles and their ends in the DFT code, with the learned potential PET-MAD choosing the steps, 4 runs (88 atoms): 933 to 5,132 s each on 16 vCPUs (AMD EPYC).", "rev-vdW-DF2 single point of a molecule in the DFT code, with a search for lower electronic states, 2 runs (2 to 8 atoms): 24 to 54 s each on 8 vCPUs (Intel Xeon).", "optB88-vdW single point of a molecule in the DFT code, with a search for lower electronic states, 2 runs (2 to 8 atoms): 21 to 49 s each on 8 vCPUs (Intel Xeon).", "HSE06-D3(BJ) single point of a molecule in the DFT code, with a search for lower electronic states, 2 runs (2 to 8 atoms): 21 to 43 s each on 8 vCPUs (Intel Xeon).", "ωB97M-V single point of a molecule in the DFT code, with a search for lower electronic states, 2 runs (2 to 8 atoms): 58 to 61 s each on 8 vCPUs (AMD EPYC, Intel Xeon).", "rev-vdW-DF2 single point, with a search for lower electronic states, 4 runs (80 to 88 atoms): 93 to 260 s each on 16 vCPUs (AMD EPYC, Intel Xeon).", "optB88-vdW single point, with a search for lower electronic states, 4 runs (80 to 88 atoms): 125 to 239 s each on 16 vCPUs (AMD EPYC, Intel Xeon).", "HSE06-D3(BJ) single point, with a search for lower electronic states, 4 runs (80 to 88 atoms): 673 to 2,099 s each on 16 vCPUs (AMD EPYC, Intel Xeon).", "ωB97M-V single point, with a search for lower electronic states, 4 runs (80 to 88 atoms): 2,598 to 4,644 s each on 16 vCPUs (AMD EPYC, Intel Xeon).", "rev-vdW-DF2 single points on 6 structures in the DFT code, with a search for lower electronic states (88 atoms): 793 s on 16 vCPUs (Intel Xeon).", "optB88-vdW single points on 6 structures in the DFT code, with a search for lower electronic states (88 atoms): 1,515 s on 16 vCPUs (Intel Xeon).", "HSE06-D3(BJ) single points on 6 structures in the DFT code, with a search for lower electronic states (88 atoms): 10,346 s on 16 vCPUs (Intel Xeon).", "ωB97M-V single points on 6 structures in the DFT code, with a search for lower electronic states (88 atoms): 16,989 s on 16 vCPUs (AMD EPYC).", "rev-vdW-DF2 single points on 3 structures in the DFT code, with a search for lower electronic states (88 atoms): 550 s on 16 vCPUs (Intel Xeon).", "optB88-vdW single points on 3 structures in the DFT code, with a search for lower electronic states (88 atoms): 327 s on 16 vCPUs (AMD EPYC).", "HSE06-D3(BJ) single points on 3 structures in the DFT code, with a search for lower electronic states (88 atoms): 3,342 s on 16 vCPUs (Intel Xeon).", "rev-vdW-DF2 single points on 5 structures in the DFT code, with a search for lower electronic states (88 atoms): 462 s on 16 vCPUs (AMD EPYC).", "optB88-vdW single points on 5 structures in the DFT code, with a search for lower electronic states (88 atoms): 1,427 s on 16 vCPUs (Intel Xeon).", "HSE06-D3(BJ) single points on 5 structures in the DFT code, with a search for lower electronic states (88 atoms): 5,631 s on 16 vCPUs (Intel Xeon).", "ωB97M-V single points on 5 structures in the DFT code, with a search for lower electronic states (88 atoms): 41,760 s on 16 vCPUs (Intel Xeon).", "r²SCAN+rVV10 force constants by finite differences in the DFT code, 8 runs (80 to 88 atoms): 150 to 4,240 s each on 16 vCPUs (AMD EPYC, Intel Xeon).", "r²SCAN+rVV10 force constants by finite differences in the DFT code, 2 runs (2 to 8 atoms): 27 to 303 s each on 8 vCPUs (AMD EPYC, Intel Xeon).", "single points of a molecule or a capped cluster in HSE06-D3(BJ), ωB97M-V, r²SCAN+rVV10, in a triple-zeta basis, in the DFT code, 9 runs (2 to 22 atoms): 3 to 85 s each on 8 vCPUs (AMD EPYC, Intel Xeon).", "CCSD(T) of a molecule or a capped cluster in a triple-zeta basis, with MP2 in a quadruple-zeta one, in the DFT code, 7 runs (14 to 22 atoms): 79 to 636 s each on 16 vCPUs (AMD EPYC, Intel Xeon).", "CCSD(T) of a molecule or a capped cluster in a triple-zeta basis, with MP2 in a quadruple-zeta one, in the DFT code, 2 runs (2 to 8 atoms): 3 to 7 s each on 8 vCPUs (AMD EPYC, Intel Xeon)."]}